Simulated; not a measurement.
{"formula": "C10H10Br2O6", "space_group": "Cc", "property": "Bader charges", "method": {"name": "r²SCAN+rVV10, with Bader's analysis of the density", "program": "our DFT code", "known_error": "In our tests on over 100 crystals, our DFT code's and VASP's mean charges of an element differed by 0.01 e in the median, and by about 0.3 e at most, in perchlorates, where our DFT code's match a calculation with all the electrons."}, "notes": ["Sites are numbered by element in the order of the structure's list, and are given only where an element's atoms differ by 0.05 e or more.", "A Bader charge is not an oxidation state: in a salt it's usually smaller, and in an alloy it also counts how the atoms share the space.", "Our own script averages the atoms' charges, and gives any maximum of the density on a bond between two like atoms of a non-metal or metalloid to those atoms.", "The remaining notes are on the crystal's structure and ground state.", "In a crystal of molecules, the gap in r²SCAN+rVV10 was typically 35 to 45% narrower than by G₀W₀ in our tests."], "values": {"mean_charges_e": {"C": 0.58, "H": 0.14, "O": -1.19, "Br": -0.04}, "charges_of_unlike_sites_e": {"C1": -0.01, "C2": 0.03, "C3": 1.06, "C4": 0.05, "C5": 1.67, "C6": 0.63, "C7": 0.39, "C8": -0.08, "C9": 0.39, "C10": 1.7, "H1": 0.08, "H2": 0.12, "H3": 0.08, "H4": 0.08, "H5": 0.65, "H6": 0.08, "H7": 0.08, "H8": 0.07, "H9": 0.07, "H10": 0.07, "O1": -1.17, "O2": -1.15, "O3": -1.24, "O4": -1.2, "O5": -1.15, "O6": -1.21}, "mean_basin_volumes_Å3": {"C": 7.3, "H": 5.6, "O": 16.3, "Br": 34.7}}, "structure": {"cell": {"a": 16.259, "b": 6.192, "c": 13.27, "beta": 115.12}, "sites": [["C", "4a", 0, 0.0171, 0], ["C", "4a", 0.0267, 0.123, 0.4248], ["C", "4a", 0.0811, 0.1376, 0.0858], ["C", "4a", 0.1024, 0.2824, 0.4927], ["C", "4a", 0.1417, 0.3768, 0.417], ["C", "4a", 0.1674, 0.0172, 0.1328], ["C", "4a", 0.1682, 0.3121, 0.8356], ["C", "4a", 0.1759, 0.1753, 0.5902], ["C", "4a", 0.3583, 0.1173, 0.0632], ["C", "4a", 0.4576, 0.3928, 0.0662], ["H", "4a", 0.0498, 0.0184, 0.3758], ["H", "4a", 0.0742, 0.4153, 0.5227], ["H", "4a", 0.1307, 0.372, 0.7512], ["H", "4a", 0.1587, 0.1395, 0.8402], ["H", "4a", 0.2095, 0.2183, 0.2515], ["H", "4a", 0.2399, 0.3523, 0.8654], ["H", "4a", 0.3086, 0.0153, 0.0002], ["H", "4a", 0.3271, 0.2205, 0.1037], ["H", "4a", 0.4116, 0.0195, 0.125], ["H", "4a", 0.4676, 0.2873, 0.8675], ["O", "4a", 0.0765, 0.3152, 0.1221], ["O", "4a", 0.132, 0.4108, 0.9072], ["O", "4a", 0.1776, 0.2667, 0.3714], ["O", "4a", 0.235, 0.1059, 0.221], ["O", "4a", 0.3975, 0.2481, 0.0041], ["O", "4a", 0.4788, 0.424, 0.1641], ["Br", "4a", 0.2849, 0.3329, 0.661], ["Br", "4a", 0.4084, 0.2756, 0.4057]], "relaxed_in": "r²SCAN+rVV10", "starting_structure": "a measured one from the Crystallography Open Database"}, "ground_state": {"method": "r²SCAN+rVV10", "program": "our DFT code", "energy_above_hull_meV_per_atom": 264, "magnetic_order": "none"}, "notes_on_the_results": {"notes": ["The basins leave out 2% of the cell, where the density is under 0.001 electrons per bohr³.", "The remaining notes are on the crystal's structure and ground state.", "Its volume ends 6% smaller than in the measured structure from which it began. The calculation leaves out thermal and zero-point expansion."]}, "run_times": {"this_property": ["Our DFT code, r²SCAN+rVV10 single point with Bader charges (56 atoms, 72 k-points): 82 s on 16 vCPUs (Intel Xeon)."]}}